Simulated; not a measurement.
{"formula": "CrMnCo2", "space_group": "P4/mmm", "property": "plasma frequency and Fermi velocity", "method": {"name": "r²SCAN", "program": "The DFT code and BoltzTraP2 26.3.1", "known_error": "In our tests on 28 metals, its plasma frequencies missed the measured ones by 13% in the median and were mostly too high, most of all in the magnets Fe and FeSn, at 1.7 and 2.6 times the measured."}, "notes": ["BoltzTraP2 interpolated the bands from 364 irreducible k-points. The sums over the Fermi surface are at 300 K, without spin–orbit coupling. The plasma frequency is Drude's, unscreened. All electrons are taken to have one mean free path λ, which isn't calculated. Correlations that make electrons heavier are left out.", "These are the figures of the magnetic order that is given, and can change much with that order.", "The remaining notes are on the crystal's structure and ground state.", "r²SCAN puts the magnetic metals Cr, Fe and Co too low in energy beside many of their compounds, so one that has been made can seem unstable, most of all where that element is among its competing phases.", "r²SCAN can give a metal moments that are too large, or that the real one lacks, and can choose the wrong order."], "structure": {"cell": {"a": 3.524, "c": 3.847}, "sites": [["Cr", "1a", 0, 0, 0], ["Mn", "1c", 0.5, 0.5, 0], ["Co", "2e", 0, 0.5, 0.5]], "relaxed_in": "r²SCAN", "starting_structure": "a calculated one from the Alexandria database"}, "values": {"plasma_frequency_eV": 4.14, "rms_fermi_velocity_1e5_m_per_s": 3.44, "resistivity_times_mean_free_path_1e-16_ohm_m2": 11.3, "lowest_plasma_frequency_eV": 4.06, "highest_plasma_frequency_eV": 4.3, "resistivity_times_mean_free_path_along_best_axis_1e-16_ohm_m2": 9.5, "resistivity_times_mean_free_path_along_worst_axis_1e-16_ohm_m2": 12.5, "spin_polarisation_of_current_percent": -36}, "ground_state": {"method": "r²SCAN", "program": "dft", "energy_above_hull_meV_per_atom": 140, "magnetic_order": "ferrimagnetic"}, "notes_on_the_results": {"notes": ["The plasma frequency is 4.06 eV in the ab plane and 4.30 along c, with a root mean square of 4.14.", "The resistivity times λ is 12.5 × 10⁻¹⁶ Ω m² in the ab plane and 9.50 along c, with a harmonic mean of 11.3.", "The mean plasma frequency is 2.33 eV for the majority spin and 3.42 eV for the minority spin, which add in squares. In these sums the two spins have 0.04 and 0.63 states per eV and atom, with root-mean-square velocities of 8.12 and 2.92 × 10⁵ m/s. With one relaxation time, the current's spin polarisation is 36%, in favour of the minority spin."]}, "run_times": {"this_property": ["r²SCAN single point with band energies (4 atoms, 4,312 k-points, bands at 147 k-points, spin-polarised): 28 s on 4 vCPUs (AMD EPYC).", "r²SCAN single point with band energies, 2 runs (4 atoms, 4,312 k-points, spin-polarised): 13 s (bands at 320 k-points) and 14 s (bands at 364 k-points) on 16 vCPUs (AMD EPYC).", "BoltzTraP2, band interpolation and Boltzmann transport, 2 runs (4 atoms, 9 bands): 13 s (147 irreducible k-points) and 14 s (364 irreducible k-points) on 4 vCPUs (AMD EPYC).", "Together these used 11 vCPU-minutes."]}}